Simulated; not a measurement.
{"what": "One Kr atom of 25 eV hits bare Ru(0001), along the normal, as an ion from a plasma would", "aimed_at": "point 1 of an evenly scattered sequence", "series": "Other records change one of the energy, the projectile, the angle, the aim and the surface.", "method": "Born–Oppenheimer dynamics on r²SCAN forces from plane-wave PAW DFT in VASP, at a cutoff of 400 eV, with the PAW files Ru_sv_GW and Kr_GW, the Γ point, Gaussian smearing of 0.2 eV and no dipole correction. Our script moved the atoms by velocity Verlet, with a varying time step. The slab was relaxed in r²SCAN, to forces of 0.02 eV/Å, and starts at rest, with no thermal or zero-point motion. The Kr arrives as a neutral atom with 25 eV far from the surface, and stands for an ion that has been neutralised on its way in. The atoms at the slab's back are on weak springs, with friction and a mass of at least 16 daltons, so that they take up the shock as a deep solid would. Atoms over 5.3 Å to the side of the first contact have a weaker friction, which takes up what would have spread sideways, unless the projectile has touched them or they're off their sites. Spin-polarised states are tried as atoms come loose, but only for H and for those with two or more unpaired electrons when free, and not always for fast ones, which can be taken out from 1 Å beyond a bond's length. If a trial's state is lower, and the atom or group that gains the moment is loose, that gets the difference back as motion, having been pulled back by too high a state. Otherwise the difference is lost. Whatever comes clear of the slab is taken out of the cell, and its energy is corrected for the rest of its way by calculating it and the slab apart. The run ends 60 fs after the last atom had 1 eV or was on its way out, or at a limit of time or steps. It goes on for up to 510 fs after the hardest collision while a halogen, or a projectile heavier than He, is driven in and most of the energy is potential, since it may then rebound. If a bond has changed, an atom other than H is over 2 Å from its place, or the slab has gained or lost an atom, it's then relaxed with its back held, which is a sudden quench.", "surface": "The slab was cut from the bulk crystal, with 5 atomic layers. The lowest 2 are held at the bulk's places. For this impact it was repeated sideways, to 2.33 times the area. The cell is Ru₁₄₀, over 176 Å², and 8.4 Å thick. Here only 28 atoms count as its back, and the rest are free.", "known_errors": "This is one trajectory, and no yield or mean. The first collision changes smoothly with the aim and the energy, but what leaves and what damage stays can change wholly with a shift of a few tenths of an Å, as a real surface's vibrations would bring. The surface is undamaged, where one under a plasma is soon disordered. The electrons stay in their ground state, so an ion's neutralisation energy and any heating of the electrons are left out. The usual cells' sizes and frictions were tested with the learned potential NEP89 and a ZBL repulsion, on 780 impacts of Ar at 25 to 75 eV on 13 surfaces, against cells of about 800 to 1,500 atoms, which for the amorphous ones were wider but no deeper. The projectile's fate was the same in 97%, and the energy that it kept differed by a mean 0.4% of the impact's. Where either cell lost an atom off its top, both lost as many in about 70%. The counts of broken bonds differed by 28% of their mean. In r²SCAN this method passed our check against measured scattering and trapping of noble gases on Pt and W, which doesn't test damage or sputtering. For Xe of 4 to 14 eV on Pt(111), the 89 of 96 trajectories that left at the measured angles lost a mean 47% of their energy, against 53% measured at 800 K (Rettner, Barker and Bethune, Phys. Rev. Lett. 67, 2183 (1991), read off a later replot). Their mean error was 11% of the loss, and 34% of its larger changes, of which 94% had the right sign. That met the mark that we had set beforehand. Of He atoms of 8, 15 and 25 eV on W(100), in a narrower cell of 64 atoms with the c(2×2) reconstruction, 0 of 32, 4 of 32, 9 of 32 weren't reflected, which a thin slab and a short run overstate, against 1%, 6%, 20% measured (van Gorkum and Kornelsen, Radiat. Eff. 52, 25 (1980)). That met the mark that we had set beforehand.", "depths": "Depths count down from the host's top, which is the highest atom of its own elements in the slab at rest, outside any loose molecule, and are negative above that. Bonds are judged by distance.", "first_atoms_near_the_line_of_flight_in_r²SCAN": [{"atom": "Ru", "depth_Å": 0.0, "off_the_line_by_Å": 0.77, "bonded_to": "9 Ru", "its_shortest_bond_Å": 2.57, "Bader_charge_e": -0.06}, {"atom": "Ru", "depth_Å": 2.05, "off_the_line_by_Å": 1.3, "bonded_to": "12 Ru", "its_shortest_bond_Å": 2.57, "Bader_charge_e": 0.07}, {"atom": "Ru", "depth_Å": 2.05, "off_the_line_by_Å": 1.39, "bonded_to": "12 Ru", "its_shortest_bond_Å": 2.57, "Bader_charge_e": 0.07}, {"atom": "Ru", "depth_Å": 4.2, "off_the_line_by_Å": 0.77, "bonded_to": "12 Ru", "its_shortest_bond_Å": 2.65, "Bader_charge_e": -0.01}], "outcome_in_r²SCAN": "The Kr is reflected, and keeps 4.98 eV (19.9% of its energy). Nothing else leaves within 580 fs. No bond is left broken or new.", "the_trajectory_in_r²SCAN": {"fs": 580, "steps": 129, "the_projectile's_greatest_depth_Å": -1.11, "its_closest_approaches_Å": {"Ru": 1.7}, "what_came_clear": [{"what": "Kr", "through": "the top", "clear_after_fs": 178, "kinetic_energy_far_away_eV": 4.98, "degrees_from_the_normal": 24, "turned_by_degrees": 156, "cost_of_the_rest_of_its_way_when_taken_out_eV": 0.04}], "greatest_kinetic_energy_of_one_of_the_slab's_atoms_eV": {"Ru": {"in_the_trajectory": 11.17, "from_a_head-on_collision_of_two_free_atoms": 24.78}}, "where_the_energy_is_at_the_end_eV": {"the_motion_of_all_that_left": 4.98, "the_motion_of_all_that_stayed": 4.83, "potential_energy": 5.72, "taken_up_by_friction": 9.51, "lost_by_the_total's_error": -0.04}, "some_steps": {"columns": ["fs", "the projectile's depth, Å", "its kinetic energy, eV", "its nearest atom, Å", "the slab's kinetic energy, eV", "the potential energy, eV"], "rows": [[1.3, -4.2, 25.04, "Ru 4.27", 0.0, -0.05], [9.8, -3.55, 25.03, "Ru 3.64", 0.0, -0.06], [18.4, -2.9, 24.92, "Ru 3.00", 0.0, 0.06], [27.0, -2.25, 24.04, "Ru 2.38", 0.01, 0.93], [36.1, -1.61, 16.71, "Ru 1.82", 0.52, 7.73], [40.6, -1.37, 9.14, "Ru 1.70", 3.05, 12.9], [53.8, -1.12, 3.76, "Ru 2.15", 11.28, 9.91], [78.0, -1.38, 3.43, "Ru 2.33", 11.52, 10.0], [97.4, -1.89, 4.56, "Ru 2.76", 7.73, 12.7], [117.1, -2.48, 4.94, "Ru 3.19", 5.69, 14.25], [155.4, -3.67, 5.03, "Ru 4.07", 5.6, 13.41], [174.5, -4.26, 5.01, "Ru 4.60", 5.97, 12.34], [219.3, null, null, null, 7.35, 9.89], [556.2, null, null, null, 5.87, 5.02]]}}, "the_hardest_collision": {"about": "The step with the greatest force on the projectile, before anything had left. Its potential energy counts from the slab at rest and the projectile far away, and is a single point in each method on r²SCAN's structures. ", "fs": 40.6, "depth_Å": -1.37, "nearest_atom": "Ru", "distance_Å": 1.7, "r²SCAN_force_eV_per_Å": 45.8, "the_projectile's_kinetic_energy_eV": 9.14, "potential_energy_eV": {"r²SCAN": 12.9, "r²SCAN+rVV10": 12.62, "PBEsol": 12.09, "RPBE": 13.77}, "the_methods'_spread": "1.68 eV, which is 7% of the impact's energy", "potential_energy_in_tests_eV": {"r²SCAN with a cutoff of 600 eV": 12.88}}, "starting_structure": {"about": "36 atoms at and beneath the first contact, relaxed in r²SCAN. All places are in Cartesian Å, with x and y from the aim, and z from the host's top. The line of flight crosses x = y = 0 at z = 2.00.", "cell": [[9.343, -10.788, 0.0], [14.014, 2.697, 0.0], [0.0, 0.0, 22.4]], "atoms": ["Ru -0.77 -0.04 0.00", "Ru 1.57 1.30 0.00", "Ru 1.57 -1.39 0.00", "Ru -0.77 2.65 0.00", "Ru -0.77 -2.74 0.00", "Ru -3.10 1.30 0.00", "Ru -3.10 -1.39 0.00", "Ru 3.90 -0.04 0.00", "Ru 1.57 4.00 0.00", "Ru 1.57 -4.09 0.00", "Ru 3.90 2.65 0.00", "Ru 3.90 -2.74 0.00", "Ru -3.10 4.00 0.00", "Ru -3.10 -4.09 0.00", "Ru -0.77 5.35 0.00", "Ru 0.01 1.30 -2.05", "Ru 0.01 -1.39 -2.05", "Ru -2.33 -0.04 -2.05", "Ru 2.35 -0.04 -2.05", "Ru -2.33 2.65 -2.05", "Ru 2.35 2.65 -2.05", "Ru -2.33 -2.74 -2.05", "Ru 2.35 -2.74 -2.05", "Ru 0.01 4.00 -2.05", "Ru 0.01 -4.09 -2.05", "Ru -4.66 1.30 -2.05", "Ru 4.68 1.30 -2.05", "Ru -4.66 -1.39 -2.05", "Ru 4.68 -1.39 -2.05", "Ru -0.77 -0.04 -4.20", "Ru 1.57 1.30 -4.20", "Ru 1.57 -1.39 -4.20", "Ru -0.77 2.65 -4.20", "Ru -0.77 -2.74 -4.20", "Ru -3.10 1.30 -4.20", "Ru -3.10 -1.39 -4.20"]}, "run_times": ["a relaxation in VASP, with no result: 5,925 s on 32 vCPUs (AMD EPYC).", "r²SCAN relaxation in VASP (140 atoms): 9,055 s on 32 vCPUs (Intel Xeon).", "single points of a free atom or molecule in VASP, in several spin states (r²SCAN), 2 runs (1 atoms): 33 to 42 s each on 16 vCPUs (AMD EPYC, Intel Xeon).", "a leg of a r²SCAN trajectory in VASP, 4 runs (141 atoms): 10,681 to 12,487 s each on 32 vCPUs (AMD EPYC).", "single points in VASP (r²SCAN, r²SCAN+rVV10, PBEsol, RPBE), 2 runs (140 to 141 atoms): 2,138 to 3,000 s each on 32 vCPUs (AMD EPYC).", "single points of a free atom or molecule in VASP, in several spin states (r²SCAN, r²SCAN+rVV10, PBEsol, RPBE) (1 atoms): 46 s on 16 vCPUs (AMD EPYC).", "r²SCAN single point in VASP, with Bader's charges by critic2 (140 atoms): 2,023 s on 32 vCPUs (AMD EPYC).", "single point in VASP (r²SCAN), 2 runs (140 to 141 atoms): 1,867 to 3,658 s each on 32 vCPUs (AMD EPYC)."]}